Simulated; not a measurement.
{"formula": "WRu3", "space_group": "P6_3/mmc", "property": "surface energy and work function", "of": {"face": "(1 0 -1 1)", "termination": "2 Ru, with WRu at 1.07 Å beneath it as cut"}, "method": {"name": "r²SCAN on a slab", "program": "dft", "known_error": "In our r²SCAN tests, work functions were 0.2 eV too low on average and up to 0.7 (37 faces of 16 crystals), and five elements' mean surface energies within 21% of measurement; compounds' are untested."}, "notes": ["The surface stress is rough: in our test on one face of a metal, it went from 0.8 to 1.9 N/m with the mesh and the thickness.", "The cut breaks 28.5 Ru–Ru (2.68 to 2.73 Å) and 28.5 W–Ru (2.68 to 2.73 Å) bonds per nm², for the two new faces together.", "The slab is bare and stoichiometric. A learned potential (PET-OMat) chose its cut and starting positions, from which r²SCAN relaxed it. A reconstruction may have been missed, and no other thickness was tried.", "The values leave out spin–orbit coupling."], "values": {"surface_energy_J_per_m2": 3.12, "work_function_eV": 4.44, "tensile_surface_stress_averaged_over_directions_N_per_m": 3.7, "outer_atoms_move_out_from_slab_middle_A": {"Ru": -0.13}}, "structure": {"cell": {"a": 5.468, "c": 4.338}, "sites": [["W", "2c", "1/3", "2/3", 0.25], ["Ru", "6h", 0.8333, 0.6666, 0.25]], "relaxed_in": "r²SCAN", "starting_structure": "a calculated one from the Materials Project", "slab": {"atoms": 32, "thickness_A": 12.8, "surface_cell": {"a": 5.47, "b": 6.98, "gamma": 66.9}}}, "ground_state": {"method": "r²SCAN", "program": "dft", "energy_above_hull_meV_per_atom": 0, "magnetic_order": "none"}, "notes_on_the_results": {"notes": ["Another cut of this face gives 3.15 J/m²."]}, "run_times": {"this_property": ["The learned potential PET-OMat, first guess at the structure, which DFT may not use (8 atoms): 7 s on 4 vCPUs (Intel Xeon).", "The learned potential PET-OMat, screening and relaxations of candidate slabs, 3 runs (at most 112 atoms): from 24 s (1 face) to 76 s (12 faces) on 16 vCPUs, summing to 2.6 min.", "r²SCAN relaxation in a fixed cell (24 atoms, 49 k-points, cell with vacuum, 5 steps): 43 s on 4 vCPUs (Intel Xeon 6975P-C).", "r²SCAN relaxation in a fixed cell (24 atoms, 63 k-points, cell with vacuum, 7 steps): 4 s on one H100 GPU.", "r²SCAN relaxation in a fixed cell, 2 runs (32 atoms, 49 k-points, cell with vacuum, 6 steps): 53 to 55 s each on 16 vCPUs (AMD EPYC).", "r²SCAN single point, 5 runs: from 13 s (8 atoms, 1,500 k-points) to 60 s (8 atoms, 2,100 k-points) on 4 vCPUs, summing to 3.5 min.", "r²SCAN single point, 2 runs (32 atoms, 100 k-points, cell with vacuum): 41 to 44 s each on 16 vCPUs (AMD EPYC).", "Together these used 1.8 vCPU-hours and 4 s of an H100.", "These runs were for 4 cuts of its faces together."]}}